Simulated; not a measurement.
{"formula": "Li3N", "space_group": "P6/mmm", "property": "the elastic constants, and the bulk, shear and Young's moduli", "method": {"name": "small strains, starting from the crystal as relaxed in PBE", "program": "our DFT code", "run_in": "PBE", "as_run": ["Our DFT code strained the relaxed crystal, in PBE."], "in_general": "The cell is strained slightly along each independent direction, its atoms are relaxed, and the elastic constants are read from the stresses, in the ground state's own method and magnetic order. The moduli are Hill's means for a dense polycrystal at 0 K. They say how a perfect crystal gives at first, and nothing of when it yields or breaks. Our DFT code, VASP or ABINIT gives the forces and stresses, and our own scripts fit the constants to them. Outside our DFT code they also relax the atoms, and they correct VASP's stress for its cutoff."}, "notes": ["Our DFT code strained the relaxed crystal, in PBE."], "caution": "Some of these results are doubtful; see the notes after them.", "values": {"bulk_modulus_in_GPa": null, "shear_modulus_in_GPa": null, "Young's_modulus_in_GPa": null}, "structure": {"cell": {"a": 3.634, "c": 3.864}, "sites": [["Li", "1a", 0, 0, 0], ["Li", "2d", "1/3", "2/3", 0.5], ["N", "1b", 0, 0, 0.5]], "relaxed_in": "PBE", "starting_structure": "a measured one from the Crystallography Open Database"}, "notes_on_the_results": {"notes": ["Stiffness: no reliable result. Two cells with opposite strains lie on average 0.18 meV per atom lower than they would if their stress were linear in the strain, so the stresses give no reliable elastic constants. That happens where the atoms are about to shift off their places, and any strain of that kind tips them.", "A linear fit to the stresses all the same gives, in GPa, C₁₁ = 109, C₁₂ = 31.6, C₁₃ = 6.9, C₃₃ = 143, C₄₄ = 15.3 (atoms relaxed under strains of about 1%, x along a and y in the plane of a and b). Hill's mean of those gives a bulk modulus of 50.2 GPa and a shear modulus of 30.1 GPa. These numbers may be far off, and don't count as results."]}, "run_times": {"this_calculation": ["Our DFT code, PBE relaxation in a fixed cell for the elastic constants, 5 runs (4 atoms, 8×8×8 k-mesh): from 1 s (1 step) to 17 s (12 steps) on 4 vCPUs (Intel Xeon), summing to 38 s."]}}